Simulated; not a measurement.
{"formula": "Rh4Pd5Ge4", "space_group": "I4/m", "property": "electric field gradients and quadrupole couplings", "method": {"name": "r²SCAN", "program": "our DFT code", "known_error": "In our tests on 74 crystals, 83 quadrupole couplings of various elements lay typically 10% from the measured ones, and within 25% four times in five, though small ones can be far off."}, "notes": ["The gradients are for atoms at rest. Vzz is the tensor's principal value of largest size. A coupling is the size of eQVzz/h, for the isotope's tabulated quadrupole moment Q (Stone, IAEA, INDC(NDS)-0833, 2021). A site's number counts its element's sites in the structure's order."], "caution": "Some of these results are doubtful; see the notes after them.", "values": {"sites": {"Rh": {"Vzz_1e21_V_per_m2": 2.02, "asymmetry": 0.22}, "Pd1": {"Vzz_1e21_V_per_m2": -5.98, "asymmetry": 0.0, "isotope": "105Pd", "quadrupole_coupling_size_MHz": 95.4, "highest_NQR_line_MHz": 28.6}, "Pd2": {"Vzz_1e21_V_per_m2": 3.94, "asymmetry": 0.82, "isotope": "105Pd", "quadrupole_coupling_size_MHz": 62.9, "highest_NQR_line_MHz": 17.1}, "Ge": {"Vzz_1e21_V_per_m2": 7.76, "asymmetry": 0.32, "Vzz_axis": "at right angles to c", "isotope": "73Ge", "quadrupole_coupling_size_MHz": 36.8, "highest_NQR_line_MHz": 6.07}}}, "structure": {"cell": {"a": 9.819, "c": 3.953}, "sites": [["Rh", "8h", 0.1086, 0.406, 0], ["Pd", "2a", 0, 0, 0], ["Pd", "8h", 0.3114, 0.6146, 0], ["Ge", "8h", 0.0842, 0.7535, 0]], "relaxed_in": "r²SCAN", "starting_structure": "a calculated one from the Alexandria database"}, "ground_state": {"method": "r²SCAN", "program": "our DFT code", "energy_above_hull_meV_per_atom": 66, "magnetic_order": "none"}, "notes_on_the_results": {"notes": ["By Löwdin's projections, Ge's p orbital along the axis of Vzz holds 0.87 electrons, and the two across it 0.95 each on average. These counts move charge from anions to cations, so they compare only between sites with like neighbours, and to about 0.03 electron. In our tests an imbalance of under 0.2 electron followed the gradient poorly.", "The gradient at Pd1 and Pd2 is what is left of large parts that cancel. In our repeats of gradients over 0.3 × 10²¹ V/m² that passed our other checks, our DFT code's and VASP's sizes differed by over a quarter at 3 of 36 sites of Pd and 12 of 55 of Pt.", "At Rh, Pd1 and Pd2, a coarser mesh of k-points may change the gradient by up to a quarter, or by 0.04 × 10²¹ V/m² where it is small.", "Where the asymmetry is near 1, Vzz's sign and axis say little."]}, "run_times": {"this_property": ["Our DFT code, r²SCAN single point with electric field gradients, 2 runs (13 atoms): 26 s (648 k-points) and 29 s (1,029 k-points) on 16 vCPUs (Intel Xeon).", "Our DFT code, r²SCAN single point (13 atoms, 648 k-points): 33 s on 16 vCPUs (Intel Xeon).", "Together these used 23 vCPU-minutes."]}}